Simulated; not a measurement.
{"fragment": "Ti(N(CH3)2)2", "formula": "TiC4H12N2", "face": "γ-TiAl(110)", "about": "Part of a network of reactions for the thermal atomic layer deposition of TiAl on itself. The slab was cut from the crystal at rev-vdW-DF2's lattice (a = 2.808, c = 4.064 Å), and is 8.4 Å thick, with its lowest 57% of atoms held and Al outermost. Its indices are those of the usual four-atom cell, whose a is √2 times that one. In rev-vdW-DF2 it had the lowest surface energy, by only 1 to 3%, of 8 endings of 5 low-index faces that aren't polar, each in its smallest cell, at chemical potentials midway between those of the film's equilibria with its two neighbouring solids. In rev-vdW-DF2's tests of this slab with Cl, CO and an adatom, a finer k-mesh than the energies' moved an energy of adsorption by up to 0.02 eV (1.3%), a wider cell (where the site was the same) by 0.02 eV (1.4%), and more held layers by 0.09 eV (6.0%), where the percentages are of those energies' mean size. The film is taken to be this form of the crystal, though it may grow in another, or be amorphous. The clean slab has no moment in rev-vdW-DF2, but r²SCAN+rVV10 has a magnetic state that is 5 meV an atom lower, which isn't used.", "method": "Plane-wave PAW DFT. rev-vdW-DF2 made the structures and vibrations, from starts that learned potentials proposed, and r²SCAN+rVV10, optB88-vdW and RPBE are single points on those structures. optB88-vdW is close kin to rev-vdW-DF2, so their agreement shows little, and RPBE has no dispersion, so it binds large fragments too weakly. A star marks what is adsorbed. Each fragment is alone in its cell on a clean face, where a film that grows is crowded and rough. Energies are electronic, with no zero-point energy unless they say so. The slab is Al48Ti36, with its lowest 48 atoms held, in a cell of 1.37 nm² by 25 Å, with a dipole correction. Its k-mesh is 2×2 shifted for structures and 3×3 for energies, which are extrapolated from a Gaussian smearing of 0.2 eV. Each energy had a search for lower electronic states. rev-vdW-DF2's also tested for a magnet, and the other methods have spin only where it found one. Free molecules and solids were relaxed in rev-vdW-DF2 too, in cells and meshes of their own, and each method has one cutoff for them and the slab. Atoms count as bonded within 1.22 times the sum of their covalent radii plus 0.1 Å, and hollows of different stacking aren't told apart. Wavenumbers are with the slab held still, so by the reduced mass the stretch of a bond to one of its atoms is too low, by up to about half where that atom is much the lighter.", "search": "The learned potential PET-MAD relaxed 112 starts, which were made by docking it at random sites. It then tried 96 changes to the lowest. Another learned potential relaxed 144 more starts. DFT relaxed 3 of the proposed structures.", "known_errors": ["Against 9 binding energies of H, O and small molecules on Ru, Rh and Ir, derived from measurements, the mean absolute error was 0.33 eV (29% of the mean size) in rev-vdW-DF2, 0.49 (43%) in r²SCAN+rVV10, 0.33 (29%) in optB88-vdW and 0.29 (25%) in RPBE. In rev-vdW-DF2, all of them were too strong. RPBE's error is mostly that of NH₃ and two alkanes, which it binds too weakly or not at all. In rev-vdW-DF2, 7 differences between them of over 0.2 eV (0.61 on average) were 25% off, and 100% had the right sign. So rev-vdW-DF2 missed our pass mark (0.2 eV and 25%, with differences under 50% off and 85% right in sign). Trends between faces are barely tested. No measured case had a halogen, a precursor or a large ligand, or was on Mo or a compound.", "In all 26 whole reactions that were checked against tabulated enthalpies (of metal halides, carbonyls and RuO₄), all four methods put the way from the gaseous precursor to the film too far uphill, by a mean 1.6 to 1.9 eV a molecule (47% to 57% of the mean size). Their spread doesn't show this error, and how it's shared among the steps is unknown.", "A random 75 early fragments were searched again, about three times as hard and from another seed. In rev-vdW-DF2 that found a state over 0.1 eV lower (3% of a mean formation energy) in 6 of them, by at most 0.8 eV. The larger ones among them had had about 50 to 65 starts on PET-MAD, where later ones have 112."], "formation_energy_eV": {"reaction": "Ti(solid) + 4 CH4(g) + 2 NH3(g) → Ti(N(CH3)2)2* + 5 H2(g)", "rev-vdW-DF2": 1.1, "r²SCAN+rVV10": 1.36, "optB88-vdW": 0.92, "RPBE": 3.06, "range": "2.14 eV, 133% of their mean size (0.44 eV without RPBE)", "signs": "agree"}, "in_rev-vdW-DF2": {"bonded": "Ti to 4 Al and 1 Ti; N to 1 Al (×2)", "bonds_to_the_slab_Å": {"Ti1–Ti(s)": [2.6], "Ti1–Al(s)": [2.77, 2.77, 2.83, 2.83], "N6–Al(s)": [2.02], "N15–Al(s)": [2.02]}, "own_bonds_Å": {"Ti1–N6": 2.08, "C2–N6": 1.47, "Ti1–C7": 2.61, "N6–C7": 1.47, "Ti1–N15": 2.08, "C11–N15": 1.47, "Ti1–C16": 2.6, "N15–C16": 1.47}, "bader_charge_e": -0.52, "bader_charges_e": {"Ti1": 1.03, "C2": 0.32, "N6": -1.35, "C7": 0.27, "C11": 0.32, "N15": -1.35, "C16": 0.27}, "work_function_eV": {"clean": 4.29, "with_it": 3.37}, "d_band_centre_of_the_bonded_atoms_when_clean_eV": 1.13, "moment_of_the_cell_μB": 0.31, "largest_move_of_a_slab_atom_Å": 0.17, "poses_and_their_eV_above_it_on_the_structures_mesh": [["Ti to 4 Al and 1 Ti; N to 1 Al (×2)", 0.0], ["Ti to 4 Al and 2 Ti; N to 1 Al (×2)", 0.48]], "structure_Å": "Ti1 0.00 0.00 1.26; C2 -2.71 0.62 2.92; H3 -3.34 -0.10 2.36; H4 -2.34 0.12 3.84; H5 -3.35 1.47 3.22; N6 -1.60 1.06 2.07; C7 -0.71 2.00 2.77; H8 -0.63 1.76 3.84; H9 0.32 1.98 2.33; H10 -1.02 3.06 2.65; C11 2.72 -0.60 2.91; H12 2.36 -0.10 3.83; H13 3.37 -1.45 3.21; H14 3.34 0.11 2.34; N15 1.61 -1.05 2.07; C16 0.73 -1.98 2.78; H17 1.03 -3.04 2.67; H18 -0.31 -1.96 2.34; H19 0.65 -1.73 3.85; Ti(s) 0.00 0.00 -1.34; Al(s) 2.07 1.43 -0.02; Al(s) -2.10 1.43 0.15; Al(s) 2.10 -1.42 0.15; Al(s) -2.07 -1.42 -0.02"}, "doubts": ["Some of these results are doubtful; see the notes after them."], "notes_on_the_results": {"doubts": ["It has a moment, but r²SCAN+rVV10 would make the whole slab a magnet. So that method ran without spin, and its energy includes rev-vdW-DF2's change with spin, of -0.01 eV.", "It has a moment in RPBE that differs from rev-vdW-DF2's by over 2 μB, so that energy may include the slab's own magnetism."]}, "run_times": ["a search for a fragment's poses with the learned potential PET-MAD (103 atoms): 836 s on 16 vCPUs (AMD EPYC).", "relaxations with a learned potential, and not DFT (103 atoms): 37 s on one shared H100.", "rev-vdW-DF2 relaxation of a slab, 4 runs (84 to 103 atoms): 24 to 347 s each on 16 vCPUs (AMD EPYC, Intel Xeon).", "rev-vdW-DF2 single point on a slab, with a search for lower electronic states, 3 runs (84 to 103 atoms): 22 to 260 s each on 16 vCPUs (AMD EPYC).", "r²SCAN+rVV10 single point on a slab, with a search for lower electronic states, 2 runs (84 to 103 atoms): 85 to 231 s each on 16 vCPUs (AMD EPYC, Intel Xeon).", "optB88-vdW single point on a slab, with a search for lower electronic states (84 atoms): 35 s on 16 vCPUs (AMD EPYC).", "RPBE single point on a slab, with a search for lower electronic states (84 atoms): 26 s on 16 vCPUs (AMD EPYC).", "rev-vdW-DF2 single point on a slab, with a search for lower electronic states (103 atoms): 170 s on 32 vCPUs (AMD EPYC).", "rev-vdW-DF2 force constants of an adsorbate by finite differences in the DFT code, 4 runs (103 atoms): 604 to 828 s each on 16 vCPUs (AMD EPYC).", "optB88-vdW single point on a slab, with a search for lower electronic states (103 atoms): 280 s on 32 vCPUs (AMD EPYC).", "RPBE single point on a slab, with a search for lower electronic states (103 atoms): 462 s on 32 vCPUs (AMD EPYC)."]}